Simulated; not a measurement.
{"formula": "Li3Nb7O19", "space_group": "P6_3/m", "property": "relaxed structure and formation energy", "method": {"name": "r²SCAN", "program": "dft", "known_error": "On oxides and halides in our tests, it missed measured formation enthalpies by 0.07 eV per atom and volumes by 1% on average. Its competing phases and elements may have used any of our builds. Put on one zero, their energies agreed within 0.13 meV per atom in nine of ten, but about one magnetic run in fifty ended in another state."}, "notes": ["A learned potential took the relaxation's first steps, and DFT finished it. No distortion of lower symmetry was looked for, except any that an order of spins or orbitals brings, so the crystal may be unstable against one.", "The hull is built from a list of measured and predicted phases of these elements, in the same method. Most of those were relaxed by a learned potential and then loosely by DFT, which in a few left the potential's cell as it was.", "In our tests the cohesive energies of 22 transition metals missed by 0.4 eV per atom on average, and a compound carries its elements' errors in proportion.", "A label such as Nb1 counts that element's sites, in the structure's order.", "The formation energy is relative to bcc Li, bcc Nb and O₂ molecules.", "Our list of phases has no other structure of this formula, so none was compared.", "The relaxed crystal is itself among the listed phases, one from the Materials Project.", "The gap in r²SCAN is typically 20 to 30% too narrow, by our tests."], "caution": "Some of these results are doubtful; see the notes after them.", "values": {"formation_energy_eV_per_atom": -2.767, "energy_above_hull_meV_per_atom": 85, "cohesive_energy_eV_per_atom": 6.34, "band_gap_eV": 2.63, "gap_is_direct": false, "least_direct_gap_eV": 2.81, "density_g_per_cm3": 4.81, "volume_Å3_per_atom": 11.61, "magnetic_order": "none", "dimensions_of_bonding": 3, "is_polar": false, "nearest_neighbours_Å": {"Li–O": 1.87, "Nb–O": 1.91}, "neighbours": {"Li": "4 O (2 at 1.87 and 2 at 2.63 Å, the nearest two 180° apart) [LiO₄, flat, with angles of 73, 107 and 180°; 2 more O at 3.11 Å]", "Nb1": "6 O at 1.99 Å [NbO₆ octahedron]", "Nb2": "7 O (6 at 1.91 to 2.04 and 1 at 2.47 Å) [NbO₇ pentagonal bipyramid]", "O1 and O2": "3 Nb at 2.02 Å", "O3": "2 Nb at 1.91 Å (164° apart)", "O4": "2 Li at 1.87 and 2.63 Å and 2 Nb at 1.99 and 2.04 Å", "O5": "3 Nb (1 at 1.99, 1 at 2.00 and 1 at 2.47 Å, the nearest two 156° apart)"}, "shortest_distances_of_other_pairs_Å": {"Li–Li": 3.13, "Li–Nb": 3.13, "Nb–Nb": 3.46}, "lowest_mixture_of_other_formulas": [{"formula": "LiNb3O8", "space_group": "P2_1/c", "share_of_atoms": 0.828, "formation_energy_eV_per_atom": -2.864, "structure_is_from": "the Materials Project"}, {"formula": "LiNbO3", "space_group": "R3c", "share_of_atoms": 0.172, "formation_energy_eV_per_atom": -2.797, "structure_is_from": "the Materials Project"}], "energy_above_that_mixture_meV_per_atom": 85}, "structure": {"cell": {"a": 6.251, "c": 19.899}, "sites": [["Li", "6g", 0.5, 0, 0], ["Nb", "2b", 0, 0, 0], ["Nb", "12i", 0.0284, 0.3344, 0.155], ["O", "4e", 0, 0, 0.1642], ["O", "4f", "1/3", "2/3", 0.1402], ["O", "6h", 0.0753, 0.3642, 0.25], ["O", "12i", 0.0581, 0.291, 0.0547], ["O", "12i", 0.0897, 0.4235, 0.6495]], "relaxed_in": "r²SCAN", "before_relaxation": {"source": "a calculated one from the Materials Project", "space_group": "P6_3/m", "cell": {"a": 6.343, "c": 20.337}, "sites": [["Li", "6g", 0.5, 0, 0], ["Nb", "2b", 0, 0, 0], ["Nb", "12i", 0.0296, 0.3347, 0.1553], ["O", "4e", 0, 0, 0.1643], ["O", "4f", "1/3", "2/3", 0.137], ["O", "6h", 0.0728, 0.364, 0.25], ["O", "12i", 0.0368, 0.2822, 0.0551], ["O", "12i", 0.0858, 0.4204, 0.6519]]}}, "notes_on_the_results": {"notes": ["In a separate calculation of its elastic constants at 0 K, a strain lowered the structure's energy, so it came out mechanically unstable. These values are for it undistorted.", "Through its 4 O, Li shares edges with 2 Nb, and corners with 4 Li (Li–O–Li 86°) and 4 Nb. Through its 6 O, Nb1 shares edges with 6 Li, and corners with 6 Nb (Nb–O–Nb 132°). Through its 7 O, Nb2 shares edges with 4 Nb, and corners with 2 Li and 4 Nb.", "No moments survive from a start with parallel spins.", "The band gap is indirect, from Γ to M. The least direct gap lies at M."]}, "run_times": {"relaxation_and_ground_state": ["The learned potential PET-MAD, first guess at the structure, which DFT may not use (58 atoms): 18 s on 4 vCPUs (Intel Xeon).", "r²SCAN single point, 2 runs (58 atoms): 29 s (32 k-points, spin-polarised) and 45 s (72 k-points) on 4 vCPUs.", "r²SCAN relaxation (58 atoms, 32 k-points, 7 steps): 64 s on 4 vCPUs (Intel Xeon 6975P-C).", "r²SCAN single point with band energies (58 atoms, 32 k-points, bands at 50 k-points): 65 s on 4 vCPUs (AMD EPYC 9R45).", "r²SCAN single point with band energies (58 atoms, 32 k-points, bands at 28 k-points): 4 s on one H100 GPU.", "r²SCAN single point with band energies (58 atoms, 32 k-points, bands at 14 k-points): 25 s on 16 vCPUs (AMD EPYC).", "Together these used 21 vCPU-minutes and 4 s of an H100."]}}